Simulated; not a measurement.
{"formula": "LaSc2Ni9", "space_group": "P6_3/mmc", "property": "Bader charges", "method": {"name": "r²SCAN, with Bader's analysis of the density", "program": "our DFT code", "known_error": "In our tests on over 100 crystals, our DFT code's and VASP's mean charges of an element differed by 0.01 e in the median, and by about 0.3 e at most, in perchlorates, where our DFT code's match a calculation with all the electrons."}, "notes": ["Sites are numbered by element in the order of the structure's list, and are given only where an element's atoms differ by 0.05 e or more.", "A Bader charge is not an oxidation state: in a salt it's usually smaller, and in an alloy it also counts how the atoms share the space.", "Our own script averages the atoms' charges, and gives any maximum of the density on a bond between two like atoms of a non-metal or metalloid to those atoms.", "Electrons between the atoms, as in an electride, count as an atom's unless the density has a maximum there."], "caution": "The crystal's structure or ground state is in some doubt; see the notes after the results.", "values": {"mean_charges_e": {"La": 1.35, "Sc": 1.54, "Ni": -0.49}, "charges_of_unlike_sites_e": {"Ni1": -0.62, "Ni2": -0.26, "Ni3": -0.3, "Ni4": -0.54}, "mean_basin_volumes_Å3": {"La": 18.8, "Sc": 10.7, "Ni": 13.7}}, "structure": {"cell": {"a": 4.884, "c": 15.803}, "sites": [["La", "2c", "1/3", "2/3", 0.25], ["Sc", "4f", "1/3", "2/3", 0.0365], ["Ni", "2a", 0, 0, 0], ["Ni", "2b", 0, 0, 0.25], ["Ni", "2d", "1/3", "2/3", 0.75], ["Ni", "12k", 0.1683, 0.3366, 0.621]], "relaxed_in": "r²SCAN", "starting_structure": "a calculated one from the Alexandria database"}, "ground_state": {"method": "r²SCAN", "program": "our DFT code", "energy_above_hull_meV_per_atom": 0, "magnetic_order": "ferromagnetic", "kind_of_order_is_decided_in_this_method": false}, "notes_on_the_results": {"notes": ["The remaining notes are on the crystal's structure and ground state.", "The magnetic order is undecided, since the lowest states are too close to rank with confidence. DFT often gives a metal weak moments that the real one lacks, so this one's may not be real."]}, "run_times": {"this_property": ["Our DFT code, r²SCAN single point with Bader charges (24 atoms, 400 k-points, spin-polarised): 2.4 min on 16 vCPUs (Intel Xeon)."]}}